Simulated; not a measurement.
{"formula": "Ag6RuCl12", "space_group": "R-3", "property": "magnetic ground state among collinear orders", "method": {"name": "r²SCAN+rVV10", "program": "dft", "known_error": "On oxides and halides that come out as metals without a U in our tests, it told rightly whether a magnet has a net moment or is an antiferromagnet in 25 of 44, and gave moments to 32 of 38 that have no magnetic order. Its competing phases and elements may have used any of our builds. Put on one zero, their energies agreed within 0.13 meV per atom in nine of ten, but about one magnetic run in fifty ended in another state."}, "notes": ["The moments are spins alone, and a site's is that within a sphere whose radius is about 0.4 of its atom's shortest bond. That holds only a third to three quarters of a 4d or 5d ion's spin.", "A label such as Cl2 counts that element's sites, in the structure's order.", "The polarisation is averaged over about 0.1 eV.", "Without a U, r²SCAN+rVV10 can turn an insulating oxide or halide with moments into a metal.", "r²SCAN+rVV10 can give a metal moments that are too large, or that the real one lacks, and can choose the wrong order."], "caution": "Some of these results are doubtful; see the notes after them.", "structure": {"cell": {"a": 11.293, "c": 11.632}, "sites": [["Ag", "18f", 0.0273, 0.2607, 0.6384], ["Ru", "3a", 0, 0, 0], ["Cl", "18f", 0.011, 0.2035, 0.3833], ["Cl", "18f", 0.029, 0.1811, 0.8859]], "relaxed_in": "r²SCAN+rVV10", "starting_structure": "a calculated one from the Alexandria database"}, "values": {"magnetic_order": "ferromagnetic", "kind_of_order_is_decided_in_this_method": false, "net_moment_μB_per_formula_unit": 1.98, "magnetisation_T": 0.054, "site_moments_μB": {"Ru": 1.23, "Cl2": 0.06}, "spin_polarisation_at_fermi_level_percent": 29, "list_of_orders": [{"order": "parallel spins", "energy_meV_per_magnetic_atom": 0}, {"order": "spins opposed in 1/3 of the Ru–Ru pairs at 7.59 Å", "energy_meV_per_magnetic_atom": 6.7}, {"order": "spins opposed in all of the Ru–Ru pairs at 7.59 Å", "energy_meV_per_magnetic_atom": 8.2}, {"order": "no moments", "energy_meV_per_magnetic_atom": 291}]}, "ground_state": {"method": "r²SCAN+rVV10", "program": "dft", "energy_above_hull_meV_per_atom": 8}, "notes_on_the_results": {"notes": ["By their coarse meshes of k-points, the list's energies can be several meV off.", "The crystal's relaxation moved far from the starting structure.", "The crystal's strongest bonds, judged by their lengths, formed layers before its relaxation, and now form a three-dimensional network.", "The magnetic order is undecided, since the lowest states are too close to rank with confidence. One of them has opposed spins and no net moment, and the values are for another.", "This is the lowest state found from 19 collinear starts. The list's distances and energies, per Ru, are from rougher runs with fewer k-points, on the structure relaxed from parallel spins. With the two compared states relaxed and with the full k-points, the best other state lies 1.8 meV per Ru higher.", "The Ru ions lie on a symmetry axis and, by a rough count from the net moment, may have their d level partly filled. Uniform strains that split it led to no clearly lower state, but no run started from a Jahn–Teller distortion that alternates from ion to ion. So r²SCAN+rVV10 could have missed a gap that needs such a distortion, or an order of the orbitals or charges.", "It isn't a half-metal: the majority spin has a gap of 1.66 eV, but the Fermi level lies 0.16 eV below it.", "The ground state leaves out spin–orbit coupling, which is strong on Ru, and can change or remove the moments, and with them the order and any gap."]}}